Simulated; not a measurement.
{"step": "Cu(hfac)(vtms)* + H* → Cu(vtms)* + Hhfac*", "abbreviations": {"vtms": "vinyltrimethylsilane, SiC5H12", "Hhfac": "hexafluoroacetylacetone (enol), C5H2O2F6", "hfac": "hexafluoroacetylacetonate, C5HO2F6"}, "face": "θ-CuAl₂(101)", "about": "Part of a network of reactions for the thermal atomic layer deposition of CuAl2 on itself. The slab was cut from the crystal at rev-vdW-DF2's lattice (a = 6.044, c = 4.870 Å), and is 6.3 Å thick, with its lowest 42% of atoms held and Al and Cu outermost. In rev-vdW-DF2 its surface energy is 20% above that of the lowest face that was tried, (001), at chemical potentials midway between those of the film's equilibria with its two neighbouring solids. In rev-vdW-DF2's tests of this slab with Cl, CO and an adatom, a finer k-mesh than the energies' moved an energy of adsorption by up to 0.03 eV (2.5%), a wider cell (where the site was the same) by 0.01 eV (1.1%), and more held layers by 0.11 eV (10.4%), where the percentages are of those energies' mean size. By rev-vdW-DF2's static energies this ending would take up more Al even at the film's Al-poor limit, so a lone fragment here binds to a face that would probably be partly covered. The film is taken to be this form of the crystal, though it may grow in another, or be amorphous.", "method": "Plane-wave PAW DFT in our DFT code. rev-vdW-DF2 made the structures and vibrations, from starts that learned potentials proposed, and r²SCAN+rVV10, optB88-vdW and RPBE are single points on those structures. optB88-vdW is close kin to rev-vdW-DF2, so their agreement shows little, and RPBE has no dispersion, so it binds large fragments too weakly. A star marks what is adsorbed. Each fragment is alone in its cell on a clean face, where a film that grows is crowded and rough. Energies are electronic, with no zero-point energy unless they say so. The slab is Al64Cu32, with its lowest 40 atoms held, in a cell of 1.88 nm² by 25 Å, with a dipole correction. Its k-mesh is 2×2 shifted for structures and 2×2 shifted for energies, which are extrapolated from a Gaussian smearing of 0.2 eV. Each energy had a search for lower electronic states. rev-vdW-DF2's also tested for a magnet, and the other methods have spin only where it found one. Wavenumbers are with the slab held still, so by the reduced mass the stretch of a bond to one of its atoms is too low, by up to about half where that atom is much the lighter. Reactants and products are each at their lowest found, and apart, from runs that aren't among those timed here. For a metal complex that any cycle doses, a whole silane, H2, O2, O3 and N2O, that is only among the forms in which it lands from the gas. Atoms count as bonded within 1.22 times the sum of their covalent radii plus 0.1 Å, and hollows of different stacking aren't told apart.", "search": "The learned potential PET-MAD began 64 scans, and refined the lowest. Another learned potential climbed from 32 copies of the lowest tops. DFT tried 1 of the lowest paths, and a lower one may exist. Moves between sites and conformers are taken to be faster than the step. One calculator jumped between all these structures, which is the likely cause of any warning on its trajectory's energy.", "known_errors": ["Against 15 barriers of small molecules on Ru, Rh, Ir and NiAl, derived from measurements (three are those of functionals that match molecular beams, one of them RPBE), the mean absolute error was 0.41 eV (46% of the mean size) in rev-vdW-DF2, 0.50 (55%) in r²SCAN+rVV10, 0.35 (39%) in optB88-vdW and 0.16 (18%) in RPBE. On average rev-vdW-DF2 put the 7 from the gas 0.56 eV (77%) too low, the 5 splittings on the surface 0.29 eV (31%) too low and the 3 recombinations 0.28 eV (22%) too high. In rev-vdW-DF2, 29 differences between them of over 0.2 eV (0.87 on average) were 58% off, and 86% had the right sign. So rev-vdW-DF2 missed our pass mark (0.2 eV and 25%, with differences under 50% off and 85% right in sign). RPBE met it. Trends between faces are barely tested. No measured case had a halogen, a precursor or a large ligand, or was on Mo or a silicide.", "In all 26 whole reactions that were checked against tabulated enthalpies (of metal halides, carbonyls and RuO₄), all four methods put the way from the gaseous precursor to the film too far uphill, by a mean 1.6 to 1.9 eV a molecule (47% to 57% of the mean size). Their spread doesn't show this error, and how it's shared among the steps is unknown.", "A random 162 steps were searched again on PET-MAD alone, about three times as hard and from another seed. In rev-vdW-DF2 its top was over 0.1 eV lower (about 14% of a typical barrier) in 24, and that much higher in 11. Only 10 of the lower ones were converged saddles that lead to the products, and those were at most 0.5 eV lower.", "As a test of the program alone, VASP made r²SCAN+rVV10 single points on the same structures for 1099 steps of smaller fragments without spin. Its barriers differed from our DFT code's by a mean 0.004 eV (0.6% of their mean size), and by at most 0.03."], "outcome": "On the lowest proposed path DFT couldn't converge this step's saddle, so the barrier is only an estimate, which may be too high or too low. The top is no stationary point: DFT relaxed it with its reacting coordinates held where PET-MAD's path was highest, and with springs on any other bond within the adsorbate that was about to part. ", "reaction_energy_eV": {"rev-vdW-DF2": -0.34, "r²SCAN+rVV10": -0.51, "optB88-vdW": -0.09, "RPBE": -0.13, "range": "0.42 eV, 157% of their mean size (0.42 eV without RPBE)", "signs": "agree"}, "in_rev-vdW-DF2": {"apart": {"Cu(hfac)(vtms)*": "Cu to 1 Al and 1 Cu; O to 1 Al and 1 Cu; O to 1 Al", "H*": "H to 1 Al and 1 Cu", "Cu(vtms)*": "Cu to 5 Al and 1 Cu; C to 1 Al and 1 Cu; C to 1 Al", "Hhfac*": "O to 1 Al (×2); C to 1 Cu"}, "at_the_top": {"bonds_to_the_slab_Å": {"Cu1–Al(s)": [2.53, 2.54, 2.6, 2.68, 2.96], "Cu1–Cu(s)": [2.6], "O20–Al(s)": [1.94], "O25–Al(s)": [1.92, 1.97], "H34–Cu(s)": [1.76]}, "own_bonds_Å": {"Cu1–C2": 2.18, "Cu1–C5": 2.22, "C2–C5": 1.38, "C5–Si7": 1.89, "Si7–C8": 1.87, "Si7–C12": 1.88, "Si7–C16": 1.88, "O20–C21": 1.37, "C21–C22": 1.39, "C22–C24": 1.38, "C24–O25": 1.4, "C24–C26": 1.48, "C26–F27": 1.38, "C26–F28": 1.38, "C26–F29": 1.35, "C21–C30": 1.48, "C30–F31": 1.38, "C30–F32": 1.35, "C30–F33": 1.37}, "bader_charge_e": -2.53, "bader_charges_e": {"Cu1": -0.65, "C2": -0.13, "C5": -0.74, "Si7": 2.79, "C8": -0.73, "C12": -0.69, "C16": -0.73, "O20": -1.21, "C21": 0.49, "C22": 0.02, "C24": 0.45, "O25": -1.44, "C26": 1.67, "F27": -0.63, "F28": -0.64, "F29": -0.63, "C30": 1.68, "F31": -0.63, "F32": -0.63, "F33": -0.62}, "work_function_eV": {"clean": 4.58, "with_it": 4.53}, "d_band_centre_of_the_bonded_atoms_when_clean_eV": -3.3, "largest_move_of_a_slab_atom_Å": 0.65, "wavenumbers_cm-1": "1146i 19 30 34 37 40 45 46 58 65 81 86 91 99 101 108 125 135 151 153 158 164 165 174 199 206 223 236 251 260 268 280 332 346 354 356 386 437 463 474 499 561 567 568 574 599 616 622 647 665 678 682 698 740 745 750 782 824 829 836 855 866 904 931 964 981 990 1013 1016 1068 1092 1101 1194 1224 1234 1236 1243 1245 1280 1330 1389 1394 1396 1399 1405 1410 1416 1482 1540 2919 2927 2938 2988 2992 3001 3009 3010 3011 3017 3018 3097 3125"}}, "notes": ["Whatever has over nine atoms other than H is in a wider cell than the rest. Each energy is taken against its own cell's clean slab."], "run_times": ["a search for a fragment's poses with the learned potential PET-MAD (129 atoms): 1,586 s on 16 vCPUs (AMD EPYC).", "a search for a step's saddles with the learned potential PET-MAD (130 atoms): 5,198 s on 16 vCPUs (Intel Xeon).", "rev-vdW-DF2 search for a saddle and its ends in our DFT code, with the learned potential PET-MAD choosing the steps (130 atoms): 6,858 s on 16 vCPUs (AMD EPYC).", "rev-vdW-DF2 relaxation of a slab in our DFT code (96 atoms): 142 s on 16 vCPUs (Intel Xeon).", "rev-vdW-DF2 single point on a slab in our DFT code, with a search for lower electronic states, 3 runs (96 to 130 atoms): 40 to 245 s each on 16 vCPUs (AMD EPYC, Intel Xeon).", "r²SCAN+rVV10 single point on a slab in our DFT code, with a search for lower electronic states, 2 runs (96 to 130 atoms): 136 to 172 s each on 16 vCPUs (AMD EPYC, Intel Xeon).", "optB88-vdW single point on a slab in our DFT code, with a search for lower electronic states, 2 runs (96 to 130 atoms): 31 to 59 s each on 16 vCPUs (AMD EPYC).", "RPBE single point on a slab in our DFT code, with a search for lower electronic states, 2 runs (96 to 130 atoms): 27 to 30 s each on 16 vCPUs (AMD EPYC).", "searches for saddles and their ends with a learned potential, and not DFT (130 atoms): 36 s on one shared H100.", "rev-vdW-DF2 force constants of an adsorbate by finite differences in our DFT code, 6 runs (130 atoms): 793 to 2,700 s each on 16 vCPUs (AMD EPYC, Intel Xeon)."]}